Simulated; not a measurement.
{"formula": "PdCr2Se4", "space_group": "Fd-3m", "property": "Bader charges", "method": {"name": "r²SCAN, with Bader's analysis of the density", "program": "our DFT code", "known_error": "In our tests on over 100 crystals, our DFT code's and VASP's mean charges of an element differed by 0.01 e in the median, and by about 0.3 e at most, in perchlorates, where our DFT code's match a calculation with all the electrons."}, "notes": ["A Bader charge is not an oxidation state: in a salt it's usually smaller, and in an alloy it also counts how the atoms share the space.", "Our own script averages the atoms' charges, and gives any maximum of the density on a bond between two like atoms of a non-metal or metalloid to those atoms.", "Electrons between the atoms, as in an electride, count as an atom's unless the density has a maximum there.", "The remaining notes are on the crystal's structure and ground state.", "Without a U, r²SCAN can turn an insulating sulfide or selenide with moments into a metal, as r²SCAN did GaV₄S₈ in our tests, though most such metals had no gap in HSE06 either.", "r²SCAN can give a metal moments that are too large, or that the real one lacks, and can choose the wrong order."], "values": {"mean_charges_e": {"Pd": 0.2, "Cr": 1.22, "Se": -0.66}, "mean_basin_volumes_Å3": {"Pd": 21.7, "Cr": 10.7, "Se": 25.5}}, "structure": {"origin_choice": 2, "cell": {"a": 10.507}, "sites": [["Pd", "8a", 0.125, 0.125, 0.125], ["Cr", "16d", 0.5, 0.5, 0.5], ["Se", "32e", 0.2606, 0.2606, 0.2606]], "relaxed_in": "r²SCAN", "starting_structure": "a calculated one from the Alexandria database"}, "ground_state": {"method": "r²SCAN", "program": "our DFT code", "energy_above_hull_meV_per_atom": 72, "magnetic_order": "ferrimagnetic"}, "run_times": {"this_property": ["Our DFT code, r²SCAN single point with Bader charges (14 atoms, 7×7×7 k-mesh, spin-polarised): 22 s on 16 vCPUs (AMD EPYC)."]}}